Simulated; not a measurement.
{"formula": "Cu3TiO4", "space_group": "P2/m", "property": "surface energy and band edges", "of": {"face": "(0 1 0)", "terminations": ["CuTiO2, with Cu2O2 at 1.48 Å beneath it as cut", "Cu2O2, with CuTiO2 at 1.48 Å beneath it as cut"]}, "method": {"name": "r²SCAN+U (U = 1.4 eV on Ti) on a slab", "program": "dft"}, "notes": ["The cut breaks 6.5 Cu–O (2.00 to 2.02 Å) and 6.5 Ti–O (1.93 to 1.95 Å) bonds per nm², for the two new faces together.", "The slab's two sides differ, so its energy and stress are their means, and any pair of numbers is in the order of the terminations.", "With a U, the d or f electrons at a face may have several states, and no other was sought.", "The slab is bare and stoichiometric. A learned potential (PET-OMat) chose its cut.", "The remaining notes are on the crystal's structure and ground state.", "r²SCAN binds monovalent Cu in oxides too weakly against divalent Cu and the metal, by about 0.1 eV for each Cu atom in our test against measurement. So it makes Cu₂O unstable against CuO and Cu, though the real one is stable.", "r²SCAN+U can choose the wrong magnetic order, or give one to a crystal that really has none."], "caution": "Some of these results are doubtful; see the notes after them.", "structure": {"cell": {"a": 5.469, "b": 2.961, "c": 5.986, "beta": 108.76}, "sites": [["Cu", "1a", 0, 0, 0], ["Cu", "1e", 0.5, 0.5, 0], ["Cu", "1f", 0, 0.5, 0.5], ["Ti", "1g", 0.5, 0, 0.5], ["O", "2m", 0.1144, 0, 0.3295], ["O", "2n", 0.449, 0.5, 0.69]], "relaxed_in": "r²SCAN+U (U = 1.4 eV on Ti)", "starting_structure": "a calculated one from the Alexandria database", "slab": {"atoms": 192, "thickness_A": 17.8, "surface_cell": {"a": 10.65, "b": 11.97, "gamma": 76.6}}}, "values": {"mean_surface_energy_J_per_m2": null, "ionisation_energy_eV": null, "electron_affinity_eV": null}, "ground_state": {"method": "r²SCAN+U", "program": "dft", "energy_above_hull_meV_per_atom": 57, "magnetic_order": "antiferromagnetic"}, "notes_on_the_results": {"notes": ["Those differ slightly, which adds to the error of any difference between the runs, and can by itself fail a check.", "As cut, the slab has an electric field inside, from a polar cut or from charge that passes between its sides, and it wasn't relaxed. Another termination of this face needn't have one. Such a field tilts a slab's levels, and makes its energy depend on its thickness. So its figures are unreliable, and none is given as a value.", "The remaining notes are on the crystal's structure and ground state.", "Another structure of this formula, one from the Materials Project in space group Pnnm, lies 21 meV per atom below the crystal.", "In its magnetic order, a distortion shifts atoms by up to 0.04 Å, which is averaged out in the structure that is given.", "The crystal has moments on Cu, which has no U, and in our tests on such compounds the gap in r²SCAN+U was typically a third of HSE06's."], "on_the_method": {"known_error": "None applies, since it gives no value."}}, "run_times": {"this_property": ["The learned potential PET-OMat, first guess at the structure, which DFT may not use (32 atoms): 10 s on 4 vCPUs (AMD EPYC).", "The learned potential PET-OMat, screening and relaxations of candidate slabs, 8 runs: from 9 s (at most 96 atoms) to 11 min (at most 172 atoms, 8 faces) on 16 vCPUs, summing to 28 min.", "r²SCAN+U single point, with its SCF unconverged (96 atoms, 16 k-points, spin-polarised, cell with vacuum): 37 min on 32 vCPUs (AMD EPYC).", "r²SCAN+U single point, out of memory (96 atoms, 16 k-points, spin-polarised, cell with vacuum): 20 s on 32 vCPUs (AMD EPYC).", "r²SCAN+U single point (96 atoms, 16 k-points, spin-polarised, cell with vacuum): 43 min on 32 vCPUs (AMD EPYC).", "r²SCAN+U single point, 11 runs (spin-polarised): from 62 s (32 atoms, 112 k-points) to 41 min (192 atoms, 9 k-points, cell with vacuum) on 16 vCPUs (AMD EPYC), summing to 1.8 h.", "r²SCAN+U single point, 2 runs (spin-polarised, cell with vacuum): 15 min (256 atoms, 20 k-points) and 52 min (192 atoms, 30 k-points) on 32 vCPUs.", "r²SCAN+U relaxation in a fixed cell, 3 runs (160 atoms, spin-polarised, cell with vacuum): from 6.8 min (4 k-points, 9 steps) to 10 min (9 k-points, 6 steps) on 16 vCPUs (AMD EPYC), summing to 24 min.", "r²SCAN+U relaxation in a fixed cell, 2 runs (256 atoms, spin-polarised, cell with vacuum): 7.0 min (4 k-points, 7 steps) and 16 min (9 k-points, 5 steps) on 32 vCPUs (AMD EPYC).", "r²SCAN+U single point with band energies, 3 runs (spin-polarised): from 18 s (32 atoms, 24 k-points, bands at 1 k-point) to 25 min (256 atoms, 9 k-points, bands at 14 k-points, cell with vacuum) on 16 vCPUs (AMD EPYC), summing to 25 min.", "r²SCAN+U single point with band energies (256 atoms, 20 k-points, bands at 14 k-points, spin-polarised, cell with vacuum): 23 min on 32 vCPUs (AMD EPYC).", "HSE06 single point with band energies (32 atoms, 24 k-points, bands at 2 k-points, spin-polarised): 1.7 min on 32 vCPUs (Intel Xeon).", "Together these used 155 vCPU-hours.", "These runs were for 4 cuts of its faces together."]}}